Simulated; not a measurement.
{"formula": "RbPb2BiCl8", "space_group": "P2/m", "property": "effective masses", "method": {"name": "r²SCAN+rVV10 without spin–orbit coupling or phonons, as the bare bands' conductivity masses, averaged over each edge's carriers at 300 K", "program": "The DFT code and BoltzTraP2 26.3.1", "known_error": "Without spin–orbit coupling, masses in compounds of Tl, Pb, Bi, Po or At can be far off, and in our tests on two lead chalcogenides were about four times the measured ones or more."}, "notes": ["A carrier's mass is the harmonic mean over directions.", "The distance to the next band is the least at one k-point, among the states within 0.1 eV of the edge.", "Spin–orbit coupling on its heavy atoms can change the masses markedly.", "Coordinates of k are in the reciprocal axes of the conventional cell.", "The remaining notes are on the crystal's structure and ground state.", "Without spin–orbit coupling, the gap in r²SCAN+rVV10 of a compound of Pb, Bi or Po can be far wider than the real one, as it is in PbTe and Bi₂Te₃.", "With spin–orbit coupling a gap in r²SCAN+rVV10 is usually too narrow, so it needn't be nearer the real one than the gap without."], "values": {"electron_mass_mₑ": 0.67, "electron_masses_by_direction_mₑ": {"along [101]": 0.25, "along b": 3.6, "along [10−1]": 6.2}, "electron_density_of_states_mass_mₑ": 1.9, "effective_density_of_conduction_states_at_300_K_per_cm3": 6.4e+19, "conduction_bottom_at": "zone-boundary point k = (0, 0, 0.5)", "distance_to_the_next_conduction_band_eV": 0.02, "hole_mass_mₑ": 1.0, "hole_masses_by_direction_mₑ": {"at 21° from the normal to the ab plane": 0.85, "along b": 1.1, "at 21° from a": 1.2}, "hole_density_of_states_mass_mₑ": 0.98, "effective_density_of_valence_states_at_300_K_per_cm3": 2.4e+19, "valence_top_at": "zone-boundary point k = (0, 0.5, 0)", "distance_to_the_next_valence_band_eV": 0.58}, "structure": {"cell": {"a": 6.619, "b": 8.913, "c": 6.577, "beta": 90.41}, "sites": [["Rb", "1a", 0, 0, 0], ["Pb", "2l", 0.5, 0.2485, 0.5], ["Bi", "1b", 0, 0.5, 0], ["Cl", "2m", 0.2596, 0, 0.6021], ["Cl", "2n", 0.231, 0.5, 0.6549], ["Cl", "4o", 0.2548, 0.2844, 0.1387]], "relaxed_in": "r²SCAN+rVV10", "starting_structure": "a calculated one from the Alexandria database"}, "ground_state": {"method": "r²SCAN+rVV10", "program": "dft", "energy_above_hull_meV_per_atom": 77, "magnetic_order": "none"}, "run_times": {"this_property": ["r²SCAN+rVV10 single point with band energies, 6 runs (12 atoms, 24 k-points): from 8 s (bands at 263 k-points) to 66 s (bands at 320 k-points) on 16 vCPUs, summing to 2.4 min.", "BoltzTraP2, band interpolation and Boltzmann transport (12 atoms, 5 bands, 809 irreducible k-points): 20 s on 4 vCPUs (Intel Xeon).", "Together these used 39 vCPU-minutes."]}}